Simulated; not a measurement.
{"formula": "TiP2O7", "space_group": "P2_1/c", "property": "spin–orbit splittings at the band edges", "method": {"name": "r²SCAN with spin–orbit coupling", "program": "dft", "known_error": "In our tests on 11 semiconductors with no atom heavier than tellurium, r²SCAN's split-off energies were typically 5% under the measured ones (in Carrier and Wei, arXiv:cond-mat/0403409), while its gaps are usually too narrow, and its spin splittings have had only one test against measurement (Sakano et al., arXiv:1205.3005)."}, "notes": ["The bands, and so the gap, were made self-consistent with spin–orbit coupling, with no atom moved.", "The crystal has an inversion, which with time reversal keeps every level twofold, so no band's spins are split.", "The remaining notes are on the crystal's structure and ground state.", "In a wide-gap oxide of Ti, V, Nb, Ta, Mo or W, the gap in r²SCAN is typically 0 to 15% below the measured edge of absorption, by our tests."], "structure": {"cell": {"a": 8.732, "b": 5.174, "c": 13.215, "beta": 116.49}, "sites": [["Ti", "4e", 0.2282, 0.248, 0.465], ["P", "4e", 0.1851, 0.7367, 0.6155], ["P", "4e", 0.3394, 0.7401, 0.8618], ["O", "4e", 0.017, 0.7337, 0.1223], ["O", "4e", 0.2054, 0.032, 0.0779], ["O", "4e", 0.2162, 0.5558, 0.0467], ["O", "4e", 0.2367, 0.5437, 0.3799], ["O", "4e", 0.261, 0.0232, 0.3589], ["O", "4e", 0.3337, 0.7206, 0.2406], ["O", "4e", 0.4739, 0.2431, 0.0556]], "relaxed_in": "r²SCAN", "starting_structure": "a calculated one from the Materials Project"}, "values": {"r²SCAN_gap_without_the_coupling_eV": 3.13, "r²SCAN_gap_with_the_coupling_eV": 3.13, "valence_top_at": "Γ", "conduction_bottom_at": "Γ", "valence_spin_splitting_meV": 0, "valence_spin_splitting_coefficient_α_eV_Å": 0, "conduction_spin_splitting_meV": 0, "conduction_spin_splitting_coefficient_α_eV_Å": 0}, "ground_state": {"method": "r²SCAN", "program": "dft", "energy_above_hull_meV_per_atom": 0, "magnetic_order": "none"}, "notes_on_the_results": {"notes": ["Without the coupling, neither edge is a threefold level that lies clear of the other bands, so no split-off energy is given."]}, "run_times": {"this_property": ["r²SCAN+SOC single point with band energies (40 atoms, 18 k-points, with a search for the band edges over many further k-points): 29 s on 16 vCPUs (AMD EPYC)."]}}